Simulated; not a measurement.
{"formula": "MgTiN2", "space_group": "R-3m", "property": "Seebeck coefficient against doping and temperature", "of": {"carriers": "electrons"}, "method": {"name": "Boltzmann equation at a constant relaxation time, on HSE06's bands with spin–orbit coupling, as our own script fitted them to its levels and r²SCAN's", "program": "The DFT code and BoltzTraP2 26.3.1", "known_error": "In our tests on 16 doped crystals with gaps under 1 eV in r²SCAN, it missed 66 measured coefficients by 20 μV/K in the median, and nine in ten by under 70."}, "notes": ["Each mass is that of one parabolic band with as many electrons and the same conductivity or Seebeck coefficient.", "The values without an axis are for grains of all orientations side by side.", "While one sign of carrier conducts, the coefficient depends on how the relaxation time changes with energy, and not on its length. The second set of values has scattering in proportion to the density of states, which in doped crystals missed measurements by more, nearly always falling short, and sometimes had the wrong sign.", "The highest power factor is sought among the dopings of 10¹⁷ to 10²¹ per cm³ that give the coefficient the carriers' own sign, and leave the Fermi level within 0.5 eV of the gap.", "Doping only moves the Fermi level in the static crystal's bands, which is crude at 10²¹ per cm³. Phonon drag and polarons are left out, and whether the crystal can be so doped or so heated isn't calculated."], "caution": "The crystal's structure or ground state is in some doubt; see the notes after the results.", "values": {"net_doping_per_cm3": [1e+18, 1e+19, 1e+20, 1e+21], "seebeck_coefficient_microvolt_per_K": {"300 K": [-516, -320, -141, -38], "600 K": [-608, -411, -220, -75], "900 K": [-660, -466, -272, -108]}, "seebeck_coefficient_with_scattering_by_density_of_states_microvolt_per_K": {"300 K": [-468, -273, -103, -19], "600 K": [-557, -360, -172, -40], "900 K": [-605, -411, -218, -62]}, "seebeck_coefficient_by_axis_microvolt_per_K": {"a": {"300 K": [-516, -320, -141, -39], "600 K": [-609, -411, -220, -76], "900 K": [-660, -466, -272, -109]}, "c": {"300 K": [-515, -319, -140, -37], "600 K": [-607, -410, -219, -73], "900 K": [-660, -463, -269, -104]}}, "conductivity_over_relaxation_time_1e18_per_ohm_m_s": {"300 K": [0.062, 0.62, 6.1, 52], "600 K": [0.059, 0.59, 5.8, 51], "900 K": [0.056, 0.56, 5.5, 50]}, "conductivity_over_relaxation_time_by_axis_1e18_per_ohm_m_s": {"a": {"300 K": [0.067, 0.66, 6.5, 56], "600 K": [0.063, 0.63, 6.2, 55], "900 K": [0.061, 0.6, 6.0, 54]}, "c": {"300 K": [0.054, 0.54, 5.2, 44], "600 K": [0.051, 0.51, 5.0, 43], "900 K": [0.048, 0.48, 4.7, 42]}}, "undoped_seebeck_coefficient_microvolt_per_K": {"600 K": -96, "900 K": -87}, "undoped_seebeck_coefficient_with_scattering_by_density_of_states_microvolt_per_K": {"600 K": 87, "900 K": -15}, "undoped_seebeck_coefficient_by_axis_microvolt_per_K": {"a": {"600 K": 61, "900 K": 10}, "c": {"600 K": -750, "900 K": -463}}, "undoped_conductivity_over_relaxation_time_1e18_per_ohm_m_s": {"600 K": 3.9e-05, "900 K": 0.0045}, "undoped_conductivity_over_relaxation_time_by_axis_1e18_per_ohm_m_s": {"a": {"600 K": 4.7e-05, "900 K": 0.0054}, "c": {"600 K": 2.2e-05, "900 K": 0.0028}}, "undoped_carriers_of_each_sign_per_cm3": {"600 K": 350000000000000.0, "900 K": 4.4e+16}, "fermi_level_above_the_conduction_band_bottom_eV": {"300 K": [-0.09, -0.03, 0.06, 0.28], "600 K": [-0.24, -0.11, 0.02, 0.27], "900 K": [-0.4, -0.22, -0.03, 0.25]}, "conductivity_mass_in_electron_masses": {"300 K": [0.45, 0.45, 0.46, 0.54], "600 K": [0.48, 0.48, 0.48, 0.55], "900 K": [0.5, 0.5, 0.51, 0.57]}, "seebeck_mass_in_electron_masses": {"300 K": [1.2, 1.2, 1.2, 1.3], "600 K": [1.2, 1.2, 1.2, 1.3], "900 K": [1.2, 1.2, 1.3, 1.3]}, "highest_power_factor_over_relaxation_time_1e10_W_per_m_K2_s": {"300 K": 12, "600 K": 33, "900 K": 59}, "doping_at_that_power_factor_per_cm3": {"300 K": 1e+20, "600 K": 3e+20, "900 K": 6e+20}, "seebeck_coefficient_at_that_power_factor_microvolt_per_K": {"300 K": -131, "600 K": -135, "900 K": -137}, "gap_of_these_bands_eV": 1.27}, "structure": {"cell": {"a": 3.01, "c": 14.938}, "sites": [["Mg", "3a", 0, 0, 0], ["Ti", "3b", 0, 0, 0.5], ["N", "6c", 0, 0, 0.2431]], "relaxed_in": "r²SCAN", "starting_structure": "a calculated one from the Materials Project"}, "ground_state": {"method": "r²SCAN", "program": "dft", "energy_above_hull_meV_per_atom": 0, "magnetic_order": "none"}, "notes_on_the_results": {"notes": ["The bands are r²SCAN's, corrected by a fit to HSE06's own levels at 76 k-points. Near the edges the fit misses a point that is left out of it by about 2 meV, on average.", "The bands have a gap of 1.27 eV, against a gap of 0.63 eV in r²SCAN with spin–orbit coupling.", "Within 0.3 eV of their bottom, the conduction bands have minima at the zone-boundary point k = (0, 0.5, 1) (3 valleys). Here k is in the reciprocal axes of the conventional cell. Valleys with a barrier of under 15 meV between them count as one. Where two bands cross, the interpolation can make the crossing look like a valley.", "The sums count the calculated bands' states within 1.2 eV of the band edges, with BoltzTraP2's limit on the Fermi function's argument (fd._FD_XMAX) set to 60. For the second set, our script finds the mean squared velocity at each energy in bins of 0.005 meV, on up to eight randomly shifted k-meshes.", "BoltzTraP2 interpolated the bands from 338 k-points that symmetry leaves distinct, and misses further points near the edges by about 2 meV. As a check, the sums were repeated with those further points in the interpolation, with other random shifts. That changes the given tables of Seebeck coefficients and conductivities by 3% or less, with a coefficient's size taken as at least 86 μV/K and at most 500.", "The undoped values hang on the gap, and the coefficient above all on the assumption that electrons and holes have the same relaxation time. At 600 K the two sets disagree even in its sign, so the bands alone don't settle it. At 600 and 900 K they hold only for a perfect crystal, since a real one's defects can outnumber so few carriers. At 300 K so few carriers cross the gap that they aren't given.", "The remaining notes are on the crystal's structure and ground state.", "Learned potentials relaxed some other structures of this formula and put them higher, and DFT didn't calculate them, so one may still be lower.", "At its size, the gap in r²SCAN is typically 20 to 40% too narrow, by our tests, and can be under half the real one."]}, "run_times": {"this_property": ["r²SCAN+SOC single point with band energies, 5 runs (4 atoms, 500 k-points): from 7 s (bands at 8 k-points) to 16 s (bands at 28 k-points) on 4 vCPUs, summing to 61 s.", "Gaussian-process model of a hybrid's correction to the bands, 3 runs: 1 s each on 4 vCPUs, summing to 3 s.", "HSE06+SOC single point with band energies, 2 runs (4 atoms, 196 k-points, light settings): 20 s (bands at 28 k-points) and 21 s (bands at 20 k-points) on 16 vCPUs (AMD EPYC).", "BoltzTraP2, band interpolation and Boltzmann transport, 2 runs (4 atoms, 4 bands): 11 s (338 irreducible k-points) and 15 s (378 irreducible k-points) on 4 vCPUs (AMD EPYC).", "BoltzTraP2, band interpolation and search for valleys (4 atoms, 4 bands, 338 irreducible k-points): 7 s on 4 vCPUs (Intel Xeon).", "Together these used 17 vCPU-minutes."]}}